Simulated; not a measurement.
{"formula": "La3Au2Sb3", "space_group": "P6_3/mmc", "property": "orbital make-up of the electronic states", "method": {"name": "r²SCAN+rVV10, with Löwdin's projections of the states", "program": "our DFT code", "known_error": "In our tests on 61 crystals, our DFT code and VASP agreed within 0.05 eV on a centre and 1 point on a share nine times in ten, but another choice of orbitals often changes a share by 10 to 60% of itself, and typically moves a centre by 0.1 eV, or by 0.3 for an early metal's d and 0.7 for a metal's p."}, "notes": ["Our DFT code projects the states on free atoms' orbitals, made orthogonal by Löwdin's method, and our own script averages over energy, so counts and shares are approximate.", "A shell's centre is the mean energy of the middle 80% of its filled states, over all its element's atoms, and its marks are the means around their 10% and 90% points. Its count includes its share of the bonds, so a formally empty shell has one too.", "Energies are from the Fermi level, and states are counted down to −12 eV, or −17 for La 5d, Sb 5s and Sb 5p. A shell may have gaps between its marks, so its centre is a mean and needn't be a level. Weight in a distant band can pull a mark far out, and the centre too.", "Densities of states are of both spins, and are converged to about 5%, except beside narrow peaks and in dips. Those at the Fermi level are averaged over about 0.1 eV, so beside a steep edge they take in its tail.", "The rest of the states lies in shells that aren't named, such as most elements' outer s, or in no orbital, as between the atoms. Most metals' empty p shells aren't projected on, so their neighbours' counts and shares take in part of that weight.", "The d shell of La is wide enough to take in part of the neighbours' states, so its weight in the filled states and at the Fermi level can be too high.", "The f shell of La is empty in the free atom, so its count is mixed in from other states, and its weight in the filled states and at the Fermi level depends much on the projection.", "These states are calculated without spin–orbit coupling, which would split Au 5d and Sb 5p."], "caution": "The crystal's structure or ground state is in some doubt; see the notes after the results.", "values": {"filled_shells": {"La 5d": {"electrons_per_atom": 2.1, "centre_eV": -2.8, "lower_mark_eV": null, "upper_mark_eV": -0.8}, "La 4f": {"electrons_per_atom": 0.2, "centre_eV": -2.18, "lower_mark_eV": -5.7, "upper_mark_eV": -0.7}, "Au 5d": {"electrons_per_atom": 9.6, "centre_eV": -5.22, "lower_mark_eV": -5.9, "upper_mark_eV": -3.8}, "Sb 5s": {"electrons_per_atom": 1.5, "centre_eV": -9.75, "lower_mark_eV": -10.5, "upper_mark_eV": -6.6}, "Sb 5p": {"electrons_per_atom": 3.7, "centre_eV": -2.73, "lower_mark_eV": -5.8, "upper_mark_eV": -1.4}}, "states_at_the_fermi_level_per_eV_per_atom": 0.072, "mean_states_per_eV_per_atom_in_ranges_from_the_fermi_level": {"−1.5 to 0 eV": 0.28, "−0.3 to 0 eV": 0.073, "0 to 0.3 eV": 0.2, "0 to 1.5 eV": 0.83}, "shares_at_the_fermi_level_percent": {"La 5d": 68, "Sb 5p": 10, "La 4f": 6, "Au 5d": 6, "Sb 5s": 2, "the rest": 8}, "states_at_the_fermi_level_per_eV_per_atom_of_its_element": {"La 5d": 0.13, "La 4f": 0.012, "Au 5d": 0.016, "Sb 5s": 0.003, "Sb 5p": 0.019}}, "structure": {"cell": {"a": 4.648, "c": 24.488}, "sites": [["La", "2c", "1/3", "2/3", 0.25], ["La", "4f", "1/3", "2/3", 0.076], ["Au", "4e", 0, 0, 0.1875], ["Sb", "2a", 0, 0, 0], ["Sb", "4f", "1/3", "2/3", 0.6537]], "relaxed_in": "r²SCAN+rVV10", "starting_structure": "a calculated one, made by putting other elements into a structure from the Materials Project or the Crystallography Open Database and relaxing it with the learned potential PET-OMat"}, "ground_state": {"method": "r²SCAN+rVV10", "program": "our DFT code", "energy_above_hull_meV_per_atom": 0, "magnetic_order": "none"}, "notes_on_the_results": {"notes": ["Part of La 5d lies far down, among the s bands, which pull its lower mark down to −7.7 eV, so that isn't given as a value.", "Within 1.5 eV of the Fermi level the density of states, per eV and atom and averaged over about 0.1 eV, is highest (3.03) at the upper end of that range. Within 1.5 eV of the Fermi level it is lowest (0.056) at −0.05 eV.", "The remaining notes are on the crystal's structure and ground state.", "The ground state's bands, in r²SCAN+rVV10, touch or overlap only slightly, and that functional can close a real gap."]}, "run_times": {"this_property": ["Our DFT code, r²SCAN+rVV10 single point with density of states (16 atoms, 147 k-points, 768-point k-mesh for the density of states): 37 s on 16 vCPUs (AMD EPYC)."]}}